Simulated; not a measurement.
{"formula": "KHg2PdBr8", "space_group": "P-1", "property": "relaxed structure and formation energy", "method": {"name": "r²SCAN+rVV10", "program": "dft"}, "notes": ["The values with spin–orbit coupling rest on a further run, with no atom moved and the spins started along c. All the others leave it out.", "The hull is built from a list of measured and predicted phases of these elements, in the same method. Most of those were relaxed by a learned potential and then loosely by DFT, which in a few left the potential's cell as it was.", "In our tests the cohesive energies of 22 transition metals missed by 0.4 eV per atom on average, and a compound carries its elements' errors in proportion.", "A label such as Br1 counts that element's sites, in the structure's order.", "Our list of phases has no other structure of this formula, so none was compared.", "Its gap is called direct or indirect in the zone of the magnetic cell, which is twice as large as the crystal's primitive cell and folds its bands.", "Without a U, the gap in r²SCAN+rVV10 of a compound with moments on an open d shell can be several times too narrow.", "r²SCAN+rVV10 can choose the wrong magnetic order, or give one to a crystal that really has none."], "caution": "Some of these results are doubtful; see the notes after them.", "structure": {"cell": {"a": 6.65, "b": 6.53, "c": 9.103, "alpha": 111.22, "beta": 92.46, "gamma": 102.19}, "sites": [["K", "1a", 0, 0, 0], ["Hg", "2i", 0.5163, 0.2816, 0.771], ["Pd", "1b", 0, 0, 0.5], ["Br", "2i", 0.0789, 0.6786, 0.2271], ["Br", "2i", 0.2198, 0.884, 0.6667], ["Br", "2i", 0.3071, 0.2767, 0.4854], ["Br", "2i", 0.4942, 0.2815, 0.0876]], "relaxed_in": "r²SCAN+rVV10", "before_relaxation": {"source": "a calculated one from the Alexandria database", "space_group": "P-1", "cell": {"a": 6.867, "b": 7.415, "c": 9.184, "alpha": 110.26, "beta": 94.63, "gamma": 97.18}, "sites": [["K", "1a", 0, 0, 0], ["Hg", "2i", 0.4855, 0.2645, 0.7935], ["Pd", "1b", 0, 0, 0.5], ["Br", "2i", 0.13, 0.7602, 0.231], ["Br", "2i", 0.2137, 0.8768, 0.6656], ["Br", "2i", 0.2734, 0.2774, 0.5383], ["Br", "2i", 0.4436, 0.2925, 0.0849]]}}, "values": {"formation_energy_eV_per_atom": -0.691, "energy_above_hull_meV_per_atom": 47, "cohesive_energy_eV_per_atom": 2.25, "band_gap_eV": 0.7, "gap_is_direct": false, "least_direct_gap_eV": 0.76, "density_g_per_cm3": 5.51, "volume_Å3_per_atom": 29.76, "magnetic_order": "antiferromagnetic", "kind_of_order_is_decided_in_this_method": true, "net_moment_μB_per_formula_unit": 0.0, "formation_energy_with_spin_orbit_eV_per_atom": -0.687, "band_gap_with_spin_orbit_eV": 0.68, "dimensions_of_bonding": 3, "is_polar": false, "nearest_neighbours_Å": {"Pd–Br": 2.47, "Hg–Br": 2.65, "K–Br": 3.31}, "neighbours": {"K": "10 Br (6 at 3.31 to 3.53 and 4 at 4.06 to 4.14 Å) [2 more Br at 4.34 Å]", "Hg": "5 Br at 2.65 to 2.89 Å [distorted HgBr₅ square pyramid]", "Pd": "6 Br (4 at 2.47 and 2 at 2.77 Å)", "Br1": "1 Hg at 2.65 Å, 1 Pd at 2.77 Å (Hg–Br–Pd 110°) and 2 K at 3.53 and 4.06 Å", "Br2": "1 Pd at 2.47 Å, 1 Hg at 2.72 Å (Pd–Br–Hg 94°) and 1 K at 3.33 Å", "Br3": "1 Pd at 2.47 Å and 1 Hg at 2.88 Å (Pd–Br–Hg 91°)", "Br4": "2 Hg at 2.69 and 2.89 Å (96° apart) and 1 K at 3.31 Å"}, "shortest_distances_of_other_pairs_Å": {"Hg–Pd": 3.82}, "lowest_mixture_of_other_formulas": [{"formula": "HgBr2", "space_group": "Cmc2_1", "share_of_atoms": 0.5, "formation_energy_eV_per_atom": -0.542, "structure_is_from": "the Materials Project"}, {"formula": "K2PdBr6", "space_group": "P4/mnc", "share_of_atoms": 0.375, "formation_energy_eV_per_atom": -1.112, "structure_is_by_analogy": true}, {"formula": "PdBr2", "space_group": "P2_1/c", "share_of_atoms": 0.125, "formation_energy_eV_per_atom": -0.4, "structure_is_by_analogy": true}], "energy_above_that_mixture_meV_per_atom": 47}, "notes_on_the_results": {"notes": ["DFT reaches this structure both by itself and after a learned potential has taken the relaxation's first steps. No distortion of lower symmetry was looked for, except any that an order of spins or orbitals brings, so the crystal may be unstable against one.", "The crystal's relaxation moved far from the starting structure.", "Through its 5 Br, Hg shares edges with 1 Hg and 1 Pd, and a corner with 1 Pd. Through its 6 Br, Pd shares edges with 2 Hg, and corners with 2 Hg. That count leaves out K.", "The formation energy is relative to bcc K, solid Hg, fcc Pd (ferromagnetic in r²SCAN+rVV10, unlike the real metal; the moments lower that metal by about 10 meV per Pd atom) and solid Br₂."], "on_the_method": {"known_error": "On compounds with a large volume per atom in our tests, it missed measured formation enthalpies by 0.06 eV per atom and volumes by 1.7% on average. Its competing phases and elements may have used any of our builds. Put on one zero, their energies agreed within 0.13 meV per atom in nine of ten, but about one magnetic run in fifty ended in another state."}}, "run_times": {"relaxation_and_ground_state": ["The learned potential PET-MAD, first guess at the structure, which DFT may not use (12 atoms): 18 s on 4 vCPUs (AMD EPYC).", "r²SCAN+rVV10 single point, 28 runs: from 9 s (12 atoms, 60 k-points, light settings) to 39 s (24 atoms, 60 k-points, spin-polarised) on 16 vCPUs (Intel Xeon), summing to 10 min.", "r²SCAN+rVV10 relaxation, 4 runs (12 atoms, spin-polarised): from 14 s (32 k-points, 2 steps) to 65 s (60 k-points, 14 steps) on 16 vCPUs (Intel Xeon), summing to 2.3 min.", "r²SCAN+rVV10 single point with band energies, 4 runs (24 atoms, spin-polarised): from 48 s (20 k-points, bands at 14 k-points) to 2.2 min (60 k-points, bands at 89 k-points) on 16 vCPUs (Intel Xeon), summing to 6.2 min.", "r²SCAN+rVV10+SOC single point with band energies (24 atoms, 20 k-points, bands at 14 k-points): 68 s on 16 vCPUs (Intel Xeon).", "Together these used 5.3 vCPU-hours."]}}